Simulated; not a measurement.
{"property": "adsorption energy", "adsorbate": "N", "adsorbate_name": "nitrogen atom", "adsorbate_formula": "N", "surface": "TiN(111), with a full layer of O in the places of the next N", "series": ["Adsorption of single atoms on TiN(111), with a full layer of O in the places of the next N, changing the element", "Adsorption of NHx on TiN(111), with a full layer of O in the places of the next N, changing the number of H", "Adsorption of N on TiN(111), changing how the surface is ended"], "definition": "The energy of the slab with one adsorbate, less those of the relaxed clean slab and the free adsorbate, so that a negative one means binding. It has no zero-point, thermal or spin–orbit term.", "method": "Plane-wave PAW DFT, with a dipole correction and Gaussian smearing of 0.2 eV, extrapolated to none. r²SCAN+rVV10 relaxed the slabs at a cutoff of 570 eV with a shifted 2×2 mesh, and their energies are single points with a shifted 3×3 mesh. rev-vdW-DF2, vdW-DF2 and RPBE each relaxed the lowest structure and its references again, with no search of its own (so a looser form may be lower in it) and with the slab scaled to its own lattice, at 510 eV (570 for vdW-DF2). The free adsorbate is in a box, at Γ with 0.01 eV of smearing. The DFT code's cutoffs are the middle of a smooth edge, and its single points have its search for lower electronic states. The slab's runs have no spin, and that with the adsorbate was tested for a magnetic state.", "slab": "The slab was cut from the bulk crystal, with 7 atomic layers, of which 4 are Ti. The lowest 3 are held at the bulk's places. A held layer of O covers its back. Its cell has 48 Ti, 36 N and 24 O, and one adsorbate on one side, which is 1.08 per nm².", "search": "The learned potential PET-MAD with D3 and another learned potential proposed poses from 128 starts and 8 further moves. DFT took a few steps in 7 trials, and went on to relax 3. The search didn't look for reactions with the surface or for sites beneath it, which may lie lower. Starts were put in contact, so a barrier may lie between the gas and a structure here.", "known_errors": "This sort of face wasn't checked against measurements. On others r²SCAN+rVV10 mostly bound small adsorbates too strongly, with mean errors of 23% for atoms, radicals and CO on bare metals, 31% for other molecules there and 41% on bare conducting compounds. Against the RPA on its own structures, on Cu, Ru, Mo and TiN, r²SCAN+rVV10 bound molecules more strongly by 0.42 eV on average (44%, in 38 cases), and atoms and radicals by 0.45 eV (12%, in 17). rev-vdW-DF2 did so by 21% and 13%. In 70 random cases, two searches that were at least as thorough as this one differed by over 0.05 eV in five (by up to 1.2 eV, or about 50%), and in a sixth only one of them found a minimum with the molecule whole. So a lower structure is missed in a few per cent or more. In 25 cases, 1.3 to 2 times the area moved the energy by 0.02 eV on average (1%), and 0.19 at most. On ten metallic faces two more held layers moved CO's and O's energies by 0.06 eV on average (2%), and by 0.13 at most.", "notes": ["The full, ordered layer is an idealised ending."], "adsorption_energy_eV": {"r²SCAN+rVV10": -1.86, "rev-vdW-DF2": -2.35, "vdW-DF2": -2.99, "RPBE": -2.4}, "the_same_from_half_of_N2_eV": {"r²SCAN+rVV10": 2.94, "rev-vdW-DF2": 2.81, "vdW-DF2": 2.12, "RPBE": 2.66}, "in_r²SCAN+rVV10": {"geometry": {"about": "A bond here is a distance within 0.4 Å of the sum of two covalent radii, or 0.3 Å with H.", "binding": "It is bonded to 1 N and 3 Ti of the surface. Within the slab 6 Ti–N and 1 Ti–O bonds opened.", "bonds_to_the_surface": {"adsorbate N to surface Ti (which had 3 N and 3 O among its neighbours)": {"ang": [1.97, 1.97, 2.24], "bond_index_ICOBI": [0.74, 0.74, 0.32]}, "adsorbate N to surface N (which had bonds to 6 Ti)": {"ang": [1.37], "bond_index_ICOBI": [1.09]}}, "height_of_its_lowest_N_over_the_outermost_O_ang": -1.15, "largest_move_in_the_slab_but_for_H_ang": {"O": 1.55}, "shortest_distance_to_its_periodic_images_ang": 10.35}, "parts_of_the_energy_eV": {"straining_the_slab": 4.41, "joining_the_two_in_those_shapes": -6.27}, "rVV10's_term_within_the_whole_eV": 0.03, "bader_charges_e": {"net_on_the_adsorbate's_atoms": -0.98, "at_its_closest_bonds_before_and_after": {"surface Ti (which had 3 N and 3 O among its neighbours)": [2.09, 2.14], "surface N (which had bonds to 6 Ti)": [-1.81, -1.09]}}, "work_function_clean_and_covered_eV": [5.64, 4.9], "d_band_centre_of_the_clean_site_from_the_fermi_level_eV": {"Ti": 0.69}, "moments_muB": {"free_adsorbate": 3.0, "clean_slab": 0.0, "slab_with_the_adsorbate": 0.0, "of_which_on_the_adsorbate_by_hirshfeld": 0.0}, "vibrations": {"about": "Harmonic and unscaled. The slab is fixed but for atoms bonded to the adsorbate (unless 6.5 or more times as heavy as their partner), so some modes are partly the slab's. The zero-point change is with all of it fixed. The adsorbed list has only modes with over 12% of their kinetic energy on the adsorbate. Modes against the surface are rough, and those under 100 cm⁻¹ aren't listed.", "adsorbed_per_cm": [1085], "change_of_zero_point_energy_on_adsorption_eV": 0.11}, "other_relaxed_structures": [{"binding": "It is bonded to 3 Ti of the surface, in a hollow with an atom of the next layer beneath it.", "closest_bonds": ["adsorbate N to surface Ti (which had 3 N and 3 O among its neighbours), 1.93 Å", "adsorbate N to surface Ti (which had 3 N and 3 O among its neighbours), 1.93 Å"], "energy_from_the_same_zero_eV": -1.68}, {"binding": "It is bonded to 1 O and 2 Ti of the surface, in a hollow with no atom of the next layer beneath it.", "closest_bonds": ["adsorbate N to surface Ti (which had 3 N and 3 O among its neighbours), 1.96 Å", "adsorbate N to surface Ti (which had 3 N and 3 O among its neighbours), 1.96 Å"], "energy_from_the_same_zero_eV": -1.6}], "structure": {"about": "In Å, from the slab's nearest atom, with z along the outward normal.", "cell_ang": [[10.347, 0.0, 0.0], [-5.174, 8.961, 0.0], [0.0, 0.0, 26.0]], "adsorbate": ["N 0.27 0.47 1.26"], "nearest_atoms_of_the_slab": ["N 0.00 0.00 0.00", "Ti -0.89 1.30 2.62", "Ti 1.57 -0.12 2.62", "Ti -0.85 -1.47 1.31", "O 0.58 1.01 3.68", "O -1.96 -0.15 2.52", "O 0.85 -1.77 2.52", "Ti 0.88 1.53 -1.21", "N 0.03 3.02 -0.01", "N 2.60 1.54 -0.01", "Ti 1.77 3.06 1.06", "Ti -1.78 0.03 -1.15", "Ti 0.92 -1.53 -1.15", "N -2.64 1.46 0.05", "N 2.58 -1.55 0.05", "O -1.71 2.95 2.35", "O 3.41 0.00 2.35", "N -2.59 -1.50 0.09", "N 0.00 -3.00 0.09", "Ti -3.52 0.01 1.27", "Ti 1.77 -3.05 1.27"]}}, "as_the_other_functionals_relaxed_it": {"rev-vdW-DF2": {"lattice_longer_by_percent": 0.1, "bond_from_its_N_to_Ti_ang": 1.98}, "vdW-DF2": {"lattice_longer_by_percent": 2.5, "bond_from_its_N_to_Ti_ang": 2.02}, "RPBE": {"lattice_longer_by_percent": 1.2, "bond_from_its_N_to_Ti_ang": 1.99}}, "orbital_levels_from_the_vacuum_eV": {"about": "An empty level within 1.2 eV of the vacuum is left out.", "r²SCAN+rVV10": {"free_adsorbate": {"highest_filled": -8.85, "lowest_empty": -3.11}}}, "runs_below": "They are those on the slab with its adsorbate, and any that ran out of memory. The references' had like inputs, and are left out with their warnings. The first steps were stopped after six on purpose, which the DFT code can call a failure.", "run_times": ["relaxations with a learned potential, and not DFT (109 atoms): 8 s on one shared H100.", "search for poses with the learned potential PET-MAD-S 1.6.0 and D3 (109 atoms): 548 s on 16 vCPUs (AMD EPYC).", "r²SCAN+rVV10 first steps from several poses in the DFT code, 2 runs (109 atoms): 598 to 643 s each on 8 vCPUs (AMD EPYC).", "r²SCAN+rVV10 forces at displaced structures, for vibrations, in the DFT code (109 atoms): 1,874 s on 8 vCPUs (AMD EPYC).", "r²SCAN+rVV10 single point (109 atoms): 921 s on 16 vCPUs (AMD EPYC).", "r²SCAN+rVV10 single point, 2 runs (109 atoms): 448 to 518 s each on 8 vCPUs (AMD EPYC, Intel Xeon).", "rev-vdW-DF2 relaxation (109 atoms): 153 s on 8 vCPUs (AMD EPYC).", "rev-vdW-DF2 single point (109 atoms): 91 s on 8 vCPUs (AMD EPYC).", "vdW-DF2 relaxation (109 atoms): 199 s on 8 vCPUs (AMD EPYC).", "vdW-DF2 single point (109 atoms): 94 s on 8 vCPUs (AMD EPYC).", "RPBE relaxation (109 atoms): 114 s on 8 vCPUs (Intel Xeon).", "RPBE single point (109 atoms): 114 s on 8 vCPUs (AMD EPYC)."]}